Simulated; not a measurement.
{"formula": "Tl2ZnSiTe4", "space_group": "I-42m", "property": "refractive index and optical absorption", "method": {"name": "r²SCAN+rVV10 by independent particles, moved to HSE06's gap, without excitons, local fields, phonons or spin–orbit coupling", "program": "dft", "known_error": "In our tests on 54 crystals with direct gaps over 1.2 eV, it missed the refractive index measured below the gap by 3% on average, while Abbe numbers were about a quarter too high, and absorption near the edge was often only half the measured."}, "notes": ["If p, d or f levels of Tl and Te form a band edge, spin–orbit coupling mixes them, which can brighten a weak or forbidden transition, though not one that parity forbids, and can shrink the spread between polarisations.", "The onsets share the error of HSE06's gap. In our tests on 56 compounds of Tl, Pb or Bi, HSE06 without spin–orbit coupling missed the measured gap by 0.5 eV on average, and was usually too wide.", "Coordinates of k are in the reciprocal axes of the conventional cell.", "The remaining notes are on the crystal's structure and ground state.", "The ground state's two gaps alone don't show whether spin–orbit coupling has inverted the bands.", "Without spin–orbit coupling, a narrow gap in r²SCAN+rVV10 of a compound of Sb, Te, Hg or Tl can be too wide as well as too narrow.", "With spin–orbit coupling a gap in r²SCAN+rVV10 is usually too narrow, unless the bands are inverted, so it needn't be nearer the real one than the gap without."], "caution": "Some of these results are doubtful; see the notes after them.", "values": {"refractive_index_at_long_wavelengths": 3.35, "electronic_permittivity": 11.2, "refractive_index_at_589_nm": 4.02, "refractive_index_at_589_nm_by_polarisation": {"across c": 3.86, "along c": 4.38}, "birefringence_at_long_wavelengths": 0.114, "birefringence_at_589_nm": 0.521, "abbe_number": null, "onset_of_direct_absorption_at_1_per_μm_eV": 1.5, "onset_above_band_gap_eV": 0.62, "onset_of_direct_absorption_at_10_per_μm_eV": 1.94, "direct_absorption_at_589_nm_per_μm": 17, "efficiency_of_an_ideal_solar_cell_0.5_μm_thick_by_direct_absorption_percent": 17.0}, "structure": {"cell": {"a": 8.449, "c": 6.776}, "sites": [["Tl", "4c", 0, 0.5, 0], ["Zn", "2a", 0, 0, 0], ["Si", "2b", 0, 0, 0.5], ["Te", "8i", 0.1658, 0.1658, 0.2654]], "relaxed_in": "r²SCAN+rVV10", "starting_structure": "a calculated one, made by putting other elements into a structure from the Materials Project or the Crystallography Open Database and relaxing it with the learned potential PET-OMat"}, "ground_state": {"method": "r²SCAN+rVV10", "program": "dft", "energy_above_hull_meV_per_atom": 0, "magnetic_order": "none"}, "notes_on_the_results": {"notes": ["Every transition is moved up by 0.13 eV, which makes the least direct gap 0.89 eV, as in HSE06. That is also its band gap, to within 0.02 eV.", "The transition across r²SCAN+rVV10's least direct gap, at the zone-boundary point k = (1, 0, 0), is forbidden or nearly so: its Kane energy 2|p|²/m is under 0.01 eV. The first transition at that point whose mean Kane energy is 1 eV or more lies 0.94 eV higher.", "Direct absorption that is under 1 per μm, but can still matter in a thick piece, begins at the least direct gap of 0.89 eV.", "Some polarisation reaches 1 per μm at 1.42 eV, and at 1.85 eV all of them do, a spread of 0.43 eV. By axis, it is first reached at 1.42 eV across c and 1.85 eV along c.", "Up to 8 eV, the mean ε₂, smoothed by 0.1 eV, has a peak of 18 at 3.9 eV.", "Light of 589 nm lies above the direct gap, so the index there is the real part of a complex one, which we haven't tested and which can change fast with the wavelength. The mean index rises by 0.1243 from 656 to 486 nm, for an Abbe number of 24.2, which doesn't count, since the crystal absorbs at or near those wavelengths.", "Sunlight (AM1.5G) offers 52.1 mA/cm² above the band gap of 0.88 eV, of which a film 500 nm thick on a mirror, with no reflection at its front, absorbs 31.7. With only the radiative loss of a perfect absorber with that gap, a film's efficiency would be 17.0%.", "Spin–orbit coupling, which is left out, narrows the least direct gap by 0.20 eV, and may move the onsets by as much."]}, "run_times": {"this_property": ["HSE06 single point with band energies (8 atoms, 4×4×4 k-mesh, bands at 3 k-points): 61 s on 16 vCPUs (Intel Xeon).", "r²SCAN+rVV10 single point with independent-particle optics (8 atoms, 192 k-points, 48-point k-mesh for the optics, 96 bands, k·p interpolation between the k-points): 40 s on 4 vCPUs (AMD EPYC).", "r²SCAN+rVV10 single point with independent-particle optics (8 atoms, 192 k-points, 1 k-point for the optics, 14 empty bands): 26 s on 4 vCPUs (AMD EPYC).", "Together these used 21 vCPU-minutes."]}}